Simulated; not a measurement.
{"formula": "CeYSe2", "space_group": "R-3m", "property": "Bader charges", "method": {"name": "r²SCAN+rVV10, with Bader's analysis of the density", "program": "our DFT code", "known_error": "In our tests on over 100 crystals, our DFT code's and VASP's mean charges of an element differed by 0.01 e in the median, and by about 0.3 e at most, in perchlorates, where our DFT code's match a calculation with all the electrons."}, "notes": ["A Bader charge is not an oxidation state: in a salt it's usually smaller, and in an alloy it also counts how the atoms share the space.", "Our own script averages the atoms' charges, and gives any maximum of the density on a bond between two like atoms of a non-metal or metalloid to those atoms.", "Electrons between the atoms, as in an electride, count as an atom's unless the density has a maximum there.", "The remaining notes are on the crystal's structure and ground state.", "r²SCAN leaves the 4f electron of trivalent Ce at the Fermi level, which can make an insulator a metal. A partly filled 4f shell has several states in r²SCAN, and a calculation can end in one that is up to 0.1 eV per atom above the lowest.", "r²SCAN+rVV10 can give a metal moments that are too large, or that the real one lacks, and can choose the wrong order."], "caution": "The crystal's structure or ground state is in some doubt; see the notes after the results.", "values": {"mean_charges_e": {"Ce": 1.43, "Y": 1.74, "Se": -1.59}, "mean_basin_volumes_Å3": {"Ce": 22.6, "Y": 15.9, "Se": 31.3}}, "structure": {"cell": {"a": 4.112, "c": 20.705}, "sites": [["Ce", "3a", 0, 0, 0], ["Y", "3b", 0, 0, 0.5], ["Se", "6c", 0, 0, 0.2448]], "relaxed_in": "r²SCAN+rVV10", "starting_structure": "a calculated one from the Alexandria database"}, "ground_state": {"method": "r²SCAN+rVV10", "program": "our DFT code", "energy_above_hull_meV_per_atom": 0, "magnetic_order": "antiferromagnetic"}, "notes_on_the_results": {"notes": ["The remaining notes are on the crystal's structure and ground state.", "A distortion to a lower symmetry strains the crystal by up to 0.6%, which is averaged out in the structure that is given."]}, "run_times": {"this_property": ["Our DFT code, r²SCAN+rVV10 single point with Bader charges (8 atoms, 432 k-points, spin-polarised): 1.8 min on 16 vCPUs (Intel Xeon)."]}}